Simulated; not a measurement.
{"property": "binding of a point defect to a dislocation", "host": "GaN", "host_structure": "wurtzite", "dislocation": "perfect basal screw dislocation", "burgers_vector": "1/3⟨11-20⟩, 3.18 Å long", "line": "⟨11-20⟩", "form": "shuffle set, in the middle of a six-membered ring (rings as seen along the line)", "defect": "Sn in place of Ga", "series": ["Substitutes for Ga, and its vacancy, at the perfect basal screw dislocation (shuffle set) in GaN, by defect", "Sn in place of Ga at the dislocations of GaN, by dislocation"], "definition": "The defect's energy in the perfect crystal less that at its best place found at the core, each over the same cell without it, so that a positive value means attraction. The defect is defined by the atoms added and removed, and may take any shape. The main value has the Fermi level at the middle of each method's own gap, and on each side the charge that HSE06 makes stable there, among those found. The cores' own bands keep their filling.", "cell": "A periodic cell of 576 atoms, 12.7 Å long along the line, has two straight dislocations of opposite sign. Each lies 16 Å from the nearest other, and the cell was strained to cancel its mean stress, except along the line. They were begun undissociated, and the cell is too small for widely split partials. One dislocation takes the defect.", "method": "Plane-wave PAW DFT in our DFT code, at 0 K, with no vibrations or spin–orbit coupling. Every run has a cutoff of 330 eV (the middle of its fade, and below the program's default for many elements) and Gaussian smearing of 0.01 eV. r²SCAN relaxed the structures, at its own lattice. The values in HSE06 and a dielectric-dependent r²SCAN hybrid (18.4% exact exchange, which is 1/ε∞ in r²SCAN) are single points on those. Each supercell's energy follows our DFT code's search for lower electronic states, magnetic ones included. The reference is a perfect supercell of 576 atoms with the same length along the line. Forces are under 0.02 eV/Å, at the k-point (¼, ¼, ¼). Charged cells have Kumagai and Oba's correction, with r²SCAN's static permittivity (a mean of 9.9), and the two cells are aligned by the potential at the atoms farthest from the cores. A charge counts only where our own test finds its carriers bound to the defect, and not spread through the cell or along a core. A carrier that only a hybrid's own relaxation would trap is missed.", "search": "At the core the learned potential PET-MAD made 57 relaxations, from unlike sites and from random leaps. At each charge of the main search another learned potential relaxed 33 starts. DFT relaxed 10 structures: the lowest of those and some sites picked for their strain or bonding, and at other charges its own lowest and some with a bond opened. The perfect crystal was searched likewise, with 3 in DFT.", "known_errors": "This kind of calculation missed its small check against measurements. In Si, r²SCAN binds neutral O 44% and neutral B 90% more strongly than measured, and neutral Au 53% more weakly, though measurements average over sites. A weaker check of sites, mostly against images of nitride alloys, passed with 9 of 10: in eight cases in GaN, AlN and diamond (four from one experiment) r²SCAN puts the solute on the observed side of the core, as its size alone would, and in GaN it picks the dislocation that gathers more Al, but not the one that gathers more Mg. Binding energies in other hosts, and the charge levels, are unchecked. In 15 repeats, a cell with 1.8 times the atoms changed r²SCAN's binding by 0.025 eV (3%) on average, and by up to 0.08 eV (20%) for a charged dopant in GaAs. In 5, a longer line changed it by 0.016 eV (1%) on average. In 29 random cases, two searches from different seeds, one twice as wide and neither with exchanges of atoms, gave main values within 0.05 eV in 25. For a vacancy and an interstitial in SiC they differed by 0.6 and 0.7 eV (19 and 66%). In 6 cases the energy at some charge differed by over 0.1 eV, so the other charges and the levels are less sure. On 67 bindings in 14 semiconductors, r²SCAN in VASP differed by 0.024 eV (2%) on average, and at most by 0.18 eV (43%), for Cu in InP. That leaves out five in which VASP ended in another spin state, and those in which it gave no value. In 58 tests of r²SCAN, PBEsol and RPBE on small cells, these settings gave forces within 0.5% of those at 600 eV with the default cores.", "charge": {"at_the_core": 1, "in_the_perfect_crystal": 1}, "binding_energy_eV": {"r²SCAN": 0.55, "HSE06": 0.53, "dielectric-dependent r²SCAN hybrid": 0.55}, "agreement": "All find attraction. They span 0.02 eV, or 4% of their mean size.", "by_charge": {"+1": {"r²SCAN at the core": "4 N at 2.07–2.12 Å, 0.0 μB", "r²SCAN in the perfect crystal": "4 N at 2.04–2.05 Å, 0.0 μB", "binding_eV": {"r²SCAN": 0.55, "HSE06": 0.53}}, "0": {"r²SCAN at the core": "4 N at 2.06–2.28 Å, 1.0 μB, but not stable while the clean core is neutral, so the core itself may hold these carriers", "r²SCAN in the perfect crystal": "leaves electrons in a band"}, "−1": {"r²SCAN at the core": "4 N at 2.08–2.35 Å, 0.0 μB, but not stable while the clean core is neutral, so the core itself may hold these carriers", "r²SCAN in the perfect crystal": "leaves electrons in a band"}}, "charge_levels": {"about": "Transitions between the charges that count, in eV above the perfect crystal's valence edge, so with no shallow, hydrogen-like ones. HSE06 has only the charges that r²SCAN makes stable in or near its gap, at the core or in the crystal. The core's are given only within the window in which the clean core stays neutral, as judged by the clean array's bands and by opening a bond to trap two carriers, with like trials of one. Here it's narrowed by a deeper trap, which separate runs found by relaxing a guest's charged form without the guest.", "r²SCAN": {"crystal's_gap": 2.37, "in_the_perfect_crystal": "none found", "window": [0.16, 2.15], "at_the_core": "none found", "binding_eV_with_the_Fermi_level_at_the_window's_ends": [0.55, 0.55]}, "HSE06": {"crystal's_gap": 3.21, "in_the_perfect_crystal": "none found", "window": [0.24, 2.98], "at_the_core": "none found", "binding_eV_with_the_Fermi_level_at_the_window's_ends": [0.53, 0.53]}}, "by_place": {"about": "r²SCAN's binding at each unlike place that it relaxed, with the charge +1 there and in the perfect crystal.", "columns": ["x from the core's middle (Å)", "y", "the clean site's volume (% over the crystal's)", "nearest atoms", "binding (eV)"], "rows": [[1.0, -0.8, 2.1, "4 N at 2.07–2.12 Å", 0.55], [-0.8, 1.7, 2.1, "4 N at 2.04–2.14 Å", 0.31], [-1.8, -0.8, 0.2, "4 N at 2.03–2.15 Å", 0.29], [2.0, 1.7, -0.8, "4 N at 2.05–2.07 Å", 0.1], [7.5, -8.6, 0.0, "4 N at 2.04–2.05 Å", 0.01, "between the dislocations"]]}, "structures_in_r²SCAN": {"about": "Of the main states. Atoms are given in Å from the guest, with z along the line, and at the core y normal to (0001). The crystal's nearest neighbours are 1.95 Å apart. A Löwdin charge depends on its basis, and suits only a comparison of the two places.", "clean_core": {"period_ang": 3.18, "in_6.37_ang_of_line": {"rings_of_3_4_5_or_7_atoms": {}, "atoms_without_their_four_usual_neighbours": {}}, "shortest_and_longest_bonds_ang": {"Ga–N": [1.9, 2.14]}, "least_and_greatest_bond_angle_deg": [91, 130]}, "at_the_core": {"ang_from_the_core's_middle": 1.3, "clean_site's_Voronoi_volume_percent_over_the_crystal's": 2.1, "clean_site's_neighbours": {"N": 4}, "electron's_potential_energy_at_the_clean_site_over_the_far_atoms'_eV": -0.34, "nearest_atoms": "4 N at 2.07–2.12 Å", "ang_off_its_site": 0.04, "host_atoms_that_moved_over_0.3_bonds": 0, "Lowdin_charge_e": 1.47, "moment_added_to_the_cell_muB": 0.0, "charge_correction_eV": 0.09, "atoms": ["Sn 0.00 0.00 0.00", "N 1.07 -0.67 1.65", "N 1.05 -0.68 -1.68", "N -1.81 -0.67 -0.84", "N -0.01 2.00 0.71", "Ga -2.85 0.04 0.61", "N -1.70 -0.63 2.33", "Ga 0.99 2.64 -0.91", "N -0.02 1.90 -2.45", "Ga 1.02 -2.64 1.43", "Ga 2.87 -0.01 -1.44", "N 0.05 -3.21 -0.22", "Ga 0.04 0.00 3.23", "Ga -1.80 -2.63 -0.62", "Ga 0.03 -0.01 -3.25", "Ga 1.01 -2.64 -1.80", "Ga 2.88 0.00 1.78", "N -2.82 1.92 -0.08", "Ga -1.84 2.61 1.40"]}, "in_the_perfect_crystal": {"nearest_atoms": "4 N at 2.04–2.05 Å", "ang_off_its_site": 0.01, "host_atoms_that_moved_over_0.3_bonds": 0, "Lowdin_charge_e": 1.46, "moment_added_to_the_cell_muB": 0.0, "charge_correction_eV": 0.09, "atoms": ["Sn 0.00 0.00 0.00", "N -0.97 -0.66 -1.67", "N -0.97 -0.66 1.67", "N 1.93 -0.66 0.00", "N 0.00 2.05 0.00", "N 0.00 -3.19 0.00", "Ga -0.94 -2.63 1.62", "Ga 1.87 -2.64 0.00", "Ga -0.94 -2.64 -1.62", "Ga 0.01 0.02 -3.24", "Ga 0.01 0.02 3.24", "Ga 2.81 0.02 -1.63", "Ga 2.81 0.02 1.63", "Ga -2.81 0.02 1.61", "Ga -2.81 0.02 -1.61", "Ga -0.94 2.65 -1.63", "Ga -0.94 2.65 1.63", "Ga 1.88 2.65 0.00"]}}, "run_times": ["r²SCAN relaxation of the host alone in the dipole's cell, with a search for lower electronic states, in our DFT code (576 atoms): 417 s on 32 vCPUs (AMD EPYC).", "a search of a defect's sites and shapes, with the learned potential PET-MAD, 2 runs (576 atoms): 307 to 318 s each on 16 vCPUs (AMD EPYC).", "r²SCAN relaxation of the defect in the dipole's cell, with a search for lower electronic states, in our DFT code, 10 runs (576 atoms): 29 to 80 s each on one H100.", "relaxations with a learned potential, and not DFT, 6 runs (576 atoms): 4 to 12 s each on one shared H100.", "HSE06 single point of the defect in the dipole's cell, with a search for lower electronic states, in our DFT code, 3 runs (576 atoms): 62 to 198 s each on one H100.", "HSE06 single point of the host alone in the dipole's cell, with a search for lower electronic states, in our DFT code (576 atoms): 57 s on one H200.", "r²SCAN relaxation of carriers that the clean core traps, in the dipole's cell, with a search for lower electronic states, in our DFT code, 4 runs (576 atoms): 450 to 2,179 s each on 32 vCPUs (AMD EPYC, Intel Xeon).", "dielectric-dependent r²SCAN hybrid single point of the defect in the dipole's cell, with a search for lower electronic states, in our DFT code (576 atoms): 77 s on one H100.", "dielectric-dependent r²SCAN hybrid single point of the host alone in the dipole's cell, with a search for lower electronic states, in our DFT code (576 atoms): 71 s on one H200.", "r²SCAN relaxation of the host alone in the perfect supercell, with a search for lower electronic states, in our DFT code (576 atoms): 513 s on 32 vCPUs (AMD EPYC).", "r²SCAN relaxation of the defect in the perfect supercell, with a search for lower electronic states, in our DFT code, 3 runs (576 atoms): 28 to 59 s each on one H100.", "HSE06 single point of the defect in the perfect supercell, with a search for lower electronic states, in our DFT code (576 atoms): 61 s on one H100.", "HSE06 single point of the host alone in the perfect supercell, with a search for lower electronic states, in our DFT code (576 atoms): 57 s on one H200.", "dielectric-dependent r²SCAN hybrid single point of the defect in the perfect supercell, with a search for lower electronic states, in our DFT code (576 atoms): 78 s on one H100.", "dielectric-dependent r²SCAN hybrid single point of the host alone in the perfect supercell, with a search for lower electronic states, in our DFT code (576 atoms): 70 s on one H200."]}